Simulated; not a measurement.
{"series": "Ru(C2H5)F4* → RuF4* + C2H5*, on the clean faces of conductors", "what_changes": "the face", "about": "These values are gathered from the members' own records, and the series may have further members that aren't given here. A pair of members is compared in the methods that have both. The methods disagree on it if two put it in opposite orders, each by more than any stated margin, and it's otherwise too close to tell if one is within that margin. Signs are counted likewise. A percentage is null where the mean size is within the margin. Agreement between methods doesn't show that they're right.", "quantities": [{"quantity": "the reaction's energy, in eV", "methods_and_checks": ["Plane-wave PAW DFT. rev-vdW-DF2 made the structures and vibrations, from starts that learned potentials proposed, and r²SCAN+rVV10, optB88-vdW and RPBE are single points on those structures. optB88-vdW is close kin to rev-vdW-DF2, so their agreement shows little, and RPBE has no dispersion, so it binds large fragments too weakly. A star marks what is adsorbed. Each fragment is alone in its cell on a clean face, where a film that grows is crowded and rough. Energies are electronic, with no zero-point energy unless they say so. Against 9 binding energies of H, O and small molecules on Ru, Rh and Ir, derived from measurements, the mean absolute error was 0.33 eV (29% of the mean size) in rev-vdW-DF2, 0.49 (43%) in r²SCAN+rVV10, 0.33 (29%) in optB88-vdW and 0.29 (25%) in RPBE. In rev-vdW-DF2, all of them were too strong. RPBE's error is mostly that of NH₃ and two alkanes, which it binds too weakly or not at all. In rev-vdW-DF2, 7 differences between them of over 0.2 eV (0.61 on average) were 25% off, and 100% had the right sign. So rev-vdW-DF2 missed our pass mark (0.2 eV and 25%, with differences under 50% off and 85% right in sign). Trends between faces are barely tested. No measured case had a halogen, a precursor or a large ligand, or was on Mo or a compound. In all 26 whole reactions that were checked against tabulated enthalpies (of metal halides, carbonyls and RuO₄), all four methods put the way from the gaseous precursor to the film too far uphill, by a mean 1.6 to 1.9 eV a molecule (47% to 57% of the mean size). Their spread doesn't show this error, and how it's shared among the steps is unknown."], "members": [{"member": "Ru(0001)", "rev-vdW-DF2": -0.09, "r²SCAN+rVV10": -0.16, "optB88-vdW": -0.12, "RPBE": 0.0}, {"member": "RuAl(100)", "rev-vdW-DF2": -0.22, "r²SCAN+rVV10": -0.14, "optB88-vdW": -0.25, "RPBE": -0.17}, {"member": "RuAl(110)", "note": "RuF4* has a moment, but r²SCAN+rVV10 would make the whole slab a magnet. So that method ran without spin, and its energy includes rev-vdW-DF2's change with spin, of -0.00 eV.", "rev-vdW-DF2": -0.41, "r²SCAN+rVV10": -0.45, "optB88-vdW": -0.25, "RPBE": -0.12}], "agreement": {"margin": 0.05, "all methods but RPBE": {"on_each_member's_sign": {"agree": 3, "disagree": 0}, "on_each_pair's_order": {"agree": 1, "disagree": 0, "too_close_to_tell": 2}}, "all methods": {"on_each_member's_sign": {"agree": 2, "disagree": 0, "too_close_to_tell": 1}, "on_each_pair's_order": {"agree": 1, "disagree": 0, "too_close_to_tell": 2}}, "r²SCAN+rVV10 against rev-vdW-DF2": {"on_each_member's_sign": {"agree": 3, "disagree": 0}, "on_each_pair's_order": {"agree": 2, "disagree": 0, "too_close_to_tell": 1}, "mean_difference": -0.01, "mean_absolute_difference_as_percent_of_the_mean_size": 26.4, "mean_absolute_difference_in_changes_between_members_as_percent_of_their_mean_size": 46.9}, "optB88-vdW against rev-vdW-DF2": {"on_each_member's_sign": {"agree": 3, "disagree": 0}, "on_each_pair's_order": {"agree": 2, "disagree": 0, "too_close_to_tell": 1}, "mean_difference": 0.0333, "mean_absolute_difference_as_percent_of_the_mean_size": 30.6, "mean_absolute_difference_in_changes_between_members_as_percent_of_their_mean_size": 59.4}, "RPBE against rev-vdW-DF2": {"on_each_member's_sign": {"agree": 2, "disagree": 0, "too_close_to_tell": 1}, "on_each_pair's_order": {"agree": 2, "disagree": 0, "too_close_to_tell": 1}, "mean_difference": 0.143, "mean_absolute_difference_as_percent_of_the_mean_size": 59.7, "mean_absolute_difference_in_changes_between_members_as_percent_of_their_mean_size": 75.0}}}, {"quantity": "the barrier, as the rise from the reactants to the highest of them, the top and the products, in eV", "methods_and_checks": ["Plane-wave PAW DFT. rev-vdW-DF2 made the structures and vibrations, from starts that learned potentials proposed, and r²SCAN+rVV10, optB88-vdW and RPBE are single points on those structures. optB88-vdW is close kin to rev-vdW-DF2, so their agreement shows little, and RPBE has no dispersion, so it binds large fragments too weakly. A star marks what is adsorbed. Each fragment is alone in its cell on a clean face, where a film that grows is crowded and rough. Energies are electronic, with no zero-point energy unless they say so. Against 15 barriers of small molecules on Ru, Rh, Ir and NiAl, derived from measurements (three are those of functionals that match molecular beams, one of them RPBE), the mean absolute error was 0.41 eV (46% of the mean size) in rev-vdW-DF2, 0.50 (55%) in r²SCAN+rVV10, 0.35 (39%) in optB88-vdW and 0.16 (18%) in RPBE. On average rev-vdW-DF2 put the 7 from the gas 0.56 eV (77%) too low, the 5 splittings on the surface 0.29 eV (31%) too low and the 3 recombinations 0.28 eV (22%) too high. In rev-vdW-DF2, 29 differences between them of over 0.2 eV (0.87 on average) were 58% off, and 86% had the right sign. So rev-vdW-DF2 missed our pass mark (0.2 eV and 25%, with differences under 50% off and 85% right in sign). RPBE met it. Trends between faces are barely tested. No measured case had a halogen, a precursor or a large ligand, or was on Mo or a silicide. In all 26 whole reactions that were checked against tabulated enthalpies (of metal halides, carbonyls and RuO₄), all four methods put the way from the gaseous precursor to the film too far uphill, by a mean 1.6 to 1.9 eV a molecule (47% to 57% of the mean size). Their spread doesn't show this error, and how it's shared among the steps is unknown."], "members": [{"member": "Ru(0001)", "note": "Further bonds part past its top. On a rigid slab the saddle has no imaginary mode, so its lowest one is left out of the rates.", "rev-vdW-DF2": 0.36, "r²SCAN+rVV10": 0.37, "optB88-vdW": 0.4, "RPBE": 0.55}, {"member": "RuAl(100)", "note": "On the lowest proposed path DFT couldn't converge this step's saddle, so the barrier is only an estimate, which may be too high or too low.", "rev-vdW-DF2": 1.77, "r²SCAN+rVV10": 1.61, "optB88-vdW": 1.73, "RPBE": 1.75}, {"member": "RuAl(110)", "note": "On the lowest proposed path DFT couldn't converge this step's saddle, so the barrier is only an estimate, which may be too high or too low. RuF4* has a moment, but r²SCAN+rVV10 would make the whole slab a magnet. So that method ran without spin, and its energy includes rev-vdW-DF2's change with spin, of -0.00 eV.", "r²SCAN+rVV10": 1.39, "optB88-vdW": 1.35, "RPBE": 1.57}]}]}